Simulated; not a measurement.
{"series": "Core levels after adsorption of compounds of Ga on bare α-Al₂O₃(0001)", "what_changes": "the ligands", "about": "These values are gathered from the members' own records, and the series may have further members that aren't given here. A pair of members is compared in the methods that have both. The methods disagree on it if two put it in opposite orders, each by more than any stated margin, and it's otherwise too close to tell if one is within that margin. Signs are counted likewise. A percentage is null where the mean size is within the margin. Agreement between methods doesn't show that they're right.", "quantities": [{"quantity": "Ga 2p3/2 binding energy from the clean face's vacuum level, in eV", "methods_and_checks": ["Plane-wave PAW DFT in VASP 6.6.1, as the difference of total energies with and without a core hole, corrected on a surface for the hole's periodic images. Each functional takes the same structure, which r²SCAN+rVV10 in our DFT code relaxed, mostly from a learned potential's proposal. Each element's binding energies are tied to one measured line, so the functionals' agreement on their size shows little, and it's their changes between members that test them. The runs have a frozen core, and on our test molecules r²SCAN's 2p shifts of Al, Si, P and S were on average 6 to 7% larger than all-electron PySCF's, by up to 0.6 eV, and some metals' were off by as large a share or more. A small shift whose initial- and final-state parts nearly cancel can be off by a larger one. A member with unlike atoms of an element gives the sort that its note names. Unless the quantity names an element, that atom can be of another element from one member to the next, as the one that binds comes first. Outside metals each face has its own zero, its vacuum level, so a change of binding energy between faces includes that of their potentials, and spectra wouldn't show it as it stands. Members can differ in their site and coverage, and their own records have the known errors."], "members": [{"member": "GaCl3", "note": "2p3/2 of Ga in GaCl3, bonded to 3 Cl, and to 3 O of the surface; its sort is unchecked against measurements", "r²SCAN": 1124.03, "HSE06": 1124.19, "PBEsol": 1123.75}, {"member": "GaMe3", "note": "2p3/2 of Ga in GaMe3, bonded to 3 C, and to O of the surface; its sort is unchecked against measurements", "r²SCAN": 1122.7, "HSE06": 1122.71, "PBEsol": 1122.53}, {"member": "GaEt3", "note": "2p3/2 of Ga in GaEt3, bonded to 3 C, and to O of the surface; its sort is unchecked against measurements", "r²SCAN": 1122.33, "HSE06": 1122.37, "PBEsol": 1122.16}], "agreement": {"margin": 0.1, "all methods": {"on_each_member's_sign": {"agree": 3, "disagree": 0}, "on_each_pair's_order": {"agree": 3, "disagree": 0}}, "HSE06 against r²SCAN": {"on_each_member's_sign": {"agree": 3, "disagree": 0}, "on_each_pair's_order": {"agree": 3, "disagree": 0}, "mean_difference": 0.07, "mean_absolute_difference_as_percent_of_the_mean_size": 0.0, "mean_absolute_difference_in_changes_between_members_as_percent_of_their_mean_size": 8.8}, "PBEsol against r²SCAN": {"on_each_member's_sign": {"agree": 3, "disagree": 0}, "on_each_pair's_order": {"agree": 3, "disagree": 0}, "mean_difference": -0.207, "mean_absolute_difference_as_percent_of_the_mean_size": 0.0, "mean_absolute_difference_in_changes_between_members_as_percent_of_their_mean_size": 6.5}}}, {"quantity": "shift from the substrate's own line, of a surface atom that the species has changed, in eV", "methods_and_checks": ["Plane-wave PAW DFT in VASP 6.6.1, as the difference of total energies with and without a core hole, corrected on a surface for the hole's periodic images. Each functional takes the same structure, which r²SCAN+rVV10 in our DFT code relaxed, mostly from a learned potential's proposal. Each element's binding energies are tied to one measured line, so the functionals' agreement on their size shows little, and it's their changes between members that test them. The runs have a frozen core, and on our test molecules r²SCAN's 2p shifts of Al, Si, P and S were on average 6 to 7% larger than all-electron PySCF's, by up to 0.6 eV, and some metals' were off by as large a share or more. A small shift whose initial- and final-state parts nearly cancel can be off by a larger one. A member with unlike atoms of an element gives the sort that its note names. Unless the quantity names an element, that atom can be of another element from one member to the next, as the one that binds comes first. Outside metals each face has its own zero, its vacuum level, so a change of binding energy between faces includes that of their potentials, and spectra wouldn't show it as it stands. Members can differ in their site and coverage, and their own records have the known errors."], "members": [{"member": "GaCl3", "note": "1s of surface O bonded to 3 Al, and to Ga of the species; its sort is unchecked against measurements", "r²SCAN": 1.01, "HSE06": 1.05, "PBEsol": 0.98}, {"member": "GaMe3", "note": "1s of surface O bonded to 3 Al, and to Ga of the species; its sort is unchecked against measurements", "r²SCAN": 0.7, "HSE06": 0.73, "PBEsol": 0.68}, {"member": "GaEt3", "note": "1s of surface O bonded to 3 Al, and to Ga of the species; its sort is unchecked against measurements", "r²SCAN": 0.64, "HSE06": 0.68, "PBEsol": 0.61}], "agreement": {"margin": 0.1, "all methods": {"on_each_member's_sign": {"agree": 3, "disagree": 0}, "on_each_pair's_order": {"agree": 2, "disagree": 0, "too_close_to_tell": 1}}, "HSE06 against r²SCAN": {"on_each_member's_sign": {"agree": 3, "disagree": 0}, "on_each_pair's_order": {"agree": 2, "disagree": 0, "too_close_to_tell": 1}, "mean_difference": 0.0367, "mean_absolute_difference_as_percent_of_the_mean_size": 4.7, "mean_absolute_difference_in_changes_between_members_as_percent_of_their_mean_size": 2.7}, "PBEsol against r²SCAN": {"on_each_member's_sign": {"agree": 3, "disagree": 0}, "on_each_pair's_order": {"agree": 2, "disagree": 0, "too_close_to_tell": 1}, "mean_difference": -0.0267, "mean_absolute_difference_as_percent_of_the_mean_size": 3.4, "mean_absolute_difference_in_changes_between_members_as_percent_of_their_mean_size": 2.7}}}, {"quantity": "shift of the named atom's line from the free molecule's, in eV", "methods_and_checks": ["Plane-wave PAW DFT in VASP 6.6.1, as the difference of total energies with and without a core hole, corrected on a surface for the hole's periodic images. Each functional takes the same structure, which r²SCAN+rVV10 in our DFT code relaxed, mostly from a learned potential's proposal. Each element's binding energies are tied to one measured line, so the functionals' agreement on their size shows little, and it's their changes between members that test them. The runs have a frozen core, and on our test molecules r²SCAN's 2p shifts of Al, Si, P and S were on average 6 to 7% larger than all-electron PySCF's, by up to 0.6 eV, and some metals' were off by as large a share or more. A small shift whose initial- and final-state parts nearly cancel can be off by a larger one. A member with unlike atoms of an element gives the sort that its note names. Unless the quantity names an element, that atom can be of another element from one member to the next, as the one that binds comes first. Outside metals each face has its own zero, its vacuum level, so a change of binding energy between faces includes that of their potentials, and spectra wouldn't show it as it stands. Members can differ in their site and coverage, and their own records have the known errors."], "members": [{"member": "GaMe3", "note": "2p3/2 of Ga in GaMe3, bonded to 3 C, and to O of the surface; counted from free GaMe3's Ga bonded to 3 C; its sort is unchecked against measurements", "r²SCAN": -0.46, "HSE06": -0.45, "PBEsol": -0.54}, {"member": "GaEt3", "note": "2p3/2 of Ga in GaEt3, bonded to 3 C, and to O of the surface; counted from free GaEt3's Ga bonded to 3 C; its sort is unchecked against measurements", "r²SCAN": -0.43, "HSE06": -0.39, "PBEsol": -0.5}], "agreement": {"margin": 0.1, "all methods": {"on_each_member's_sign": {"agree": 2, "disagree": 0}, "on_each_pair's_order": {"agree": 0, "disagree": 0, "too_close_to_tell": 1}}, "HSE06 against r²SCAN": {"on_each_member's_sign": {"agree": 2, "disagree": 0}, "on_each_pair's_order": {"agree": 0, "disagree": 0, "too_close_to_tell": 1}, "mean_difference": 0.025, "mean_absolute_difference_as_percent_of_the_mean_size": 5.6, "mean_absolute_difference_in_changes_between_members_as_percent_of_their_mean_size": null}, "PBEsol against r²SCAN": {"on_each_member's_sign": {"agree": 2, "disagree": 0}, "on_each_pair's_order": {"agree": 0, "disagree": 0, "too_close_to_tell": 1}, "mean_difference": -0.075, "mean_absolute_difference_as_percent_of_the_mean_size": 16.9, "mean_absolute_difference_in_changes_between_members_as_percent_of_their_mean_size": null}}}, {"quantity": "C 1s binding energy from the clean face's vacuum level, in eV", "methods_and_checks": ["Plane-wave PAW DFT in VASP 6.6.1, as the difference of total energies with and without a core hole, corrected on a surface for the hole's periodic images. Each functional takes the same structure, which r²SCAN+rVV10 in our DFT code relaxed, mostly from a learned potential's proposal. Each element's binding energies are tied to one measured line, so the functionals' agreement on their size shows little, and it's their changes between members that test them. The runs have a frozen core, and on our test molecules r²SCAN's 2p shifts of Al, Si, P and S were on average 6 to 7% larger than all-electron PySCF's, by up to 0.6 eV, and some metals' were off by as large a share or more. A small shift whose initial- and final-state parts nearly cancel can be off by a larger one. A member with unlike atoms of an element gives the sort that its note names. Unless the quantity names an element, that atom can be of another element from one member to the next, as the one that binds comes first. Outside metals each face has its own zero, its vacuum level, so a change of binding energy between faces includes that of their potentials, and spectra wouldn't show it as it stands. Members can differ in their site and coverage, and their own records have the known errors."], "members": [{"member": "GaMe3", "note": "1s of C in GaMe3, bonded to 3 H and Ga, and to Al of the surface; its sort is unchecked against measurements", "r²SCAN": 289.6, "HSE06": 289.62, "PBEsol": 289.67}, {"member": "GaEt3", "note": "1s of C in GaEt3, bonded to 2 H, C and Ga, and to Al of the surface; its sort is unchecked against measurements", "r²SCAN": 289.34, "HSE06": 289.38, "PBEsol": 289.46}], "agreement": {"margin": 0.1, "all methods": {"on_each_member's_sign": {"agree": 2, "disagree": 0}, "on_each_pair's_order": {"agree": 1, "disagree": 0}}, "HSE06 against r²SCAN": {"on_each_member's_sign": {"agree": 2, "disagree": 0}, "on_each_pair's_order": {"agree": 1, "disagree": 0}, "mean_difference": 0.03, "mean_absolute_difference_as_percent_of_the_mean_size": 0.0, "mean_absolute_difference_in_changes_between_members_as_percent_of_their_mean_size": 7.7}, "PBEsol against r²SCAN": {"on_each_member's_sign": {"agree": 2, "disagree": 0}, "on_each_pair's_order": {"agree": 1, "disagree": 0}, "mean_difference": 0.095, "mean_absolute_difference_as_percent_of_the_mean_size": 0.0, "mean_absolute_difference_in_changes_between_members_as_percent_of_their_mean_size": 19.2}}}]}